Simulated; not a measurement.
{"formula": "Ta14WMo", "space_group": "P4/mmm", "property": "electric field gradients and quadrupole couplings", "method": {"name": "r²SCAN", "program": "dft", "known_error": "In our tests on 74 crystals, 83 quadrupole couplings of various elements lay typically 10% from the measured ones, and within 25% four times in five, though small ones can be far off."}, "notes": ["Spin–orbit coupling is left out, which can move the gradients at and beside Ta and W. In our tests it moved some heavy elements' by next to nothing, and Bi's in Bi₂Se₃ by over half."], "caution": "Some of these results are doubtful; see the notes after them.", "values": {"sites": null}, "structure": {"cell": {"a": 6.562, "c": 6.579}, "sites": [["Ta", "1a", 0, 0, 0], ["Ta", "1c", 0.5, 0.5, 0], ["Ta", "2e", 0, 0.5, 0.5], ["Ta", "2f", 0, 0.5, 0], ["Ta", "8r", 0.2504, 0.2504, 0.2556], ["W", "1b", 0, 0, 0.5], ["Mo", "1d", 0.5, 0.5, 0.5]], "relaxed_in": "r²SCAN", "starting_structure": "a calculated one from the Alexandria database"}, "ground_state": {"method": "r²SCAN", "program": "dft", "energy_above_hull_meV_per_atom": 24, "magnetic_order": "none"}, "notes_on_the_results": {"notes": ["The gradients are for atoms at rest. Vzz is the tensor's principal value of largest size, in 10²¹ V/m², and η its asymmetry. C_Q is the size of eQVzz/h, for ⁹⁵Mo, which has spin 5/2 and Q = −22 mb (Stone, IAEA, INDC(NDS)-0833, 2021). A site's number counts its element's sites in the structure's order. None is given as a value, since a gradient at Mo didn't settle.", "The gradient at Mo didn't settle, since its Vzz of about −0.52 changes by 0.21 on a coarser mesh of k-points.", "Vzz at other sites: Ta1 +1.32, Ta2 +2.19, Ta3 +1.02, Ta4 −0.28, Ta5 −3.79, W −0.51. Vzz at Ta3, Ta4 and W is unsure, since it changes much with the k-points.", "At another element's site that isn't called unsure, a coarser mesh of k-points may change the gradient by up to a quarter, or by 0.04 × 10²¹ V/m² where it is small."]}, "run_times": {"this_property": ["r²SCAN single point with electric field gradients (16 atoms, 686 k-points): 16 s on 16 vCPUs (AMD EPYC).", "r²SCAN single point with electric field gradients (16 atoms, 320 k-points): 26 s on 4 vCPUs (AMD EPYC).", "Together these used 6.0 vCPU-minutes."]}}